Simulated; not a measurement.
{"formula": "Mg2CrV3S8", "space_group": "R-3m", "property": "spontaneous polarisation and its reversal", "method": {"name": "the symmetry of the structure as r²SCAN relaxed it, within 0.03 Å", "program": "dft", "known_error": "A shallow polar well can be lost in this method, as that of SbSI, a real ferroelectric, was in our tests."}, "notes": ["The remaining notes are on the crystal's structure and ground state.", "r²SCAN can choose the wrong magnetic order, or give one to a crystal that really has none."], "caution": "The crystal's structure or ground state is in some doubt; see the notes after the results.", "structure": {"cell": {"a": 7.176, "c": 18.021}, "sites": [["Mg", "6c", 0, 0, 0.3744], ["Cr", "3a", 0, 0, 0], ["V", "9d", 0.5, 0, 0.5], ["S", "6c", 0, 0, 0.2389], ["S", "18h", 0.1503, 0.8497, 0.0855]], "relaxed_in": "r²SCAN", "starting_structure": "a calculated one from the Alexandria database"}, "values": {"spontaneous_polarisation_μC_per_cm2": 0}, "ground_state": {"method": "r²SCAN", "program": "dft", "energy_above_hull_meV_per_atom": 42, "magnetic_order": "ferromagnetic"}, "notes_on_the_results": {"notes": ["The polar starting structure relaxes into one that isn't polar, and so has nothing to reverse.", "The remaining notes are on the crystal's structure and ground state.", "The crystal's relaxation began in space group R3m with 14 atoms in the primitive cell, and ended within 0.03 Å of the higher symmetry of space group R-3m.", "Calculated moments can open a gap as narrow as this crystal's in one that is really a metal, as r²SCAN's do in TaSe₂, though a real gap may also be wider."]}}